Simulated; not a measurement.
{"formula": "Y3SbAs2", "space_group": "Immm", "property": "plasma frequency and Fermi velocity", "method": {"name": "r²SCAN+rVV10", "program": "The DFT code and BoltzTraP2 26.3.1", "known_error": "In our tests on 28 metals, its plasma frequencies missed the measured ones by 13% in the median and were mostly too high, most of all in the magnets Fe and FeSn, at 1.7 and 2.6 times the measured."}, "notes": ["BoltzTraP2 interpolated the bands from 221 irreducible k-points. The sums over the Fermi surface are at 300 K, without spin–orbit coupling. The plasma frequency is Drude's, unscreened. All electrons are taken to have one mean free path λ, which isn't calculated. Correlations that make electrons heavier are left out."], "structure": {"cell": {"a": 4.175, "b": 5.956, "c": 12.614}, "sites": [["Y", "2a", 0, 0, 0], ["Y", "4i", 0, 0, 0.3229], ["Sb", "2d", 0.5, 0, 0.5], ["As", "4j", 0.5, 0, 0.1646]], "relaxed_in": "r²SCAN+rVV10", "starting_structure": "a calculated one from the Alexandria database"}, "values": {"plasma_frequency_eV": 2.04, "rms_fermi_velocity_1e5_m_per_s": 6.63, "resistivity_times_mean_free_path_1e-16_ohm_m2": 79.0, "lowest_plasma_frequency_eV": 1.95, "highest_plasma_frequency_eV": 2.11, "resistivity_times_mean_free_path_along_best_axis_1e-16_ohm_m2": 73.4, "resistivity_times_mean_free_path_along_worst_axis_1e-16_ohm_m2": 87.3}, "ground_state": {"method": "r²SCAN+rVV10", "program": "dft", "energy_above_hull_meV_per_atom": 31, "magnetic_order": "none"}, "notes_on_the_results": {"notes": ["The plasma frequency is 2.11 eV along a, 2.07 along b and 1.95 along c, with a root mean square of 2.04. On their own k-mesh, these sums have 0.095 states per eV and atom at the Fermi level.", "The resistivity times λ is 73.4 × 10⁻¹⁶ Ω m² along a, 77.5 along b and 87.3 along c, with a harmonic mean of 79.0."]}, "run_times": {"this_property": ["r²SCAN+rVV10 single point with band energies (6 atoms, 320 k-points, bands at 93 k-points): 8 s on 4 vCPUs (AMD EPYC).", "r²SCAN+rVV10 single point with band energies, 2 runs (6 atoms, 320 k-points): 5 s (bands at 221 k-points) and 10 s (bands at 320 k-points) on 16 vCPUs.", "BoltzTraP2, band interpolation and Boltzmann transport, 2 runs (6 atoms, 5 bands): 5 s (93 irreducible k-points) and 5 s (221 irreducible k-points) on 4 vCPUs (Intel Xeon).", "Together these used 5.2 vCPU-minutes."]}}